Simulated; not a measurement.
{"formula": "IrGe13Si17P", "space_group": "Pm", "property": "Mössbauer parameters", "of": {"nucleus": "193Ir"}, "method": {"name": "r²SCAN", "program": "dft", "known_error": "These runs use's own PAW data, which differ from the ground state's."}, "notes": ["Spin–orbit coupling is left out, which can move the gradients at and beside Ir. In our tests it moved some heavy elements' by next to nothing, and Bi's in Bi₂Se₃ by over half.", "Where the asymmetry is near 1, the signs and Vzz's axis say little."], "structure": {"cell": {"a": 5.525, "b": 3.888, "c": 31.156, "beta": 90.78}, "sites": [["Ir", "1a", -0.0078, 0, -0.0018], ["Ge", "1a", 0.0323, 0, 0.7548], ["Ge", "1a", 0.0241, 0, 0.505], ["Ge", "1a", 0.003, 0, 0.2523], ["Ge", "1a", 0.2869, 0, 0.8197], ["Ge", "1a", 0.2458, 0, 0.1868], ["Ge", "1a", 0.2669, 0, 0.4398], ["Ge", "1a", 0.2862, 0, 0.6909], ["Ge", "1b", 0.4718, 0.5, 0.0654], ["Ge", "1b", 0.498, 0.5, 0.317], ["Ge", "1b", 0.5372, 0.5, 0.9432], ["Ge", "1b", 0.5495, 0.5, 0.8181], ["Ge", "1b", 0.7611, 0.5, 0.5049], ["Ge", "1b", 0.7412, 0.5, 0.2519], ["Si", "1a", -0.0175, 0, 0.1245], ["Si", "1a", 0.0036, 0, 0.3778], ["Si", "1a", 0.0245, 0, 0.6287], ["Si", "1a", 0.0419, 0, 0.8831], ["Si", "1a", 0.2154, 0, 0.0606], ["Si", "1a", 0.2468, 0, 0.3164], ["Si", "1a", 0.2759, 0, 0.5682], ["Si", "1b", 0.5196, 0.5, 0.5685], ["Si", "1b", 0.5185, 0.5, 0.4405], ["Si", "1b", 0.497, 0.5, 0.1881], ["Si", "1b", 0.5387, 0.5, 0.6913], ["Si", "1b", 0.7816, 0.5, 0.7538], ["Si", "1b", 0.7397, 0.5, 0.1269], ["Si", "1b", 0.7801, 0.5, 0.6293], ["Si", "1b", 0.7614, 0.5, 0.3791], ["Si", "1b", 0.7988, 0.5, 0.8816], ["Si", "1b", 0.7756, 0.5, 0.01], ["P", "1a", 0.2736, 0, 0.9442]], "relaxed_in": "r²SCAN", "starting_structure": "a calculated one from the Open Quantum Materials Database"}, "values": {"sites": {"Ir": {"isomer_shift_mm_per_s": 1.18, "quadrupole_splitting_mm_per_s": -5.88, "Vzz_1e21_V_per_m2": -33.7, "asymmetry": 0.92, "Vzz_axis": "towards a neighbouring P"}}}, "ground_state": {"method": "r²SCAN", "program": "dft", "energy_above_hull_meV_per_atom": 78, "magnetic_order": "none"}, "notes_on_the_results": {"notes": ["The parameters are for atoms at rest. Velocities are for the γ ray of 73 keV. The splitting has the sign of eQVzz, for the ground level's tabulated quadrupole moment Q of +751 mb (Stone, IAEA, INDC(NDS)-0833, 2021).", "By Löwdin's projections in the DFT code, Ir's d orbitals hold 8.16 electrons, and dxy + dx²−y² − (dxz + dyz)/2 − dz² is +0.10, with z along the axis of Vzz. These counts move charge from anions to cations, so they compare only between sites with like neighbours, and to about 0.03 electron. A positive imbalance makes Vzz more positive, but uneven p orbitals, which aren't counted, often outweigh it.", "The isomer shift is against Ir metal, from the density at the nucleus by a straight line that is fitted to the measured shifts of 7 sites. So few sites make the known error itself unsure, and five of them are complex ions, which we calculated in salts of our own choice."]}, "run_times": {"this_property": ["r²SCAN single point with electric field gradients (32 atoms, 160 k-points): 2.9 min on 16 vCPUs (Intel Xeon).", "r²SCAN single point with electric field gradients on a coarser k-mesh as a check (32 atoms, 80 k-points): 81 s on 4 vCPUs (Intel Xeon).", "r²SCAN single point (32 atoms, 140 k-points): 83 s on 16 vCPUs (Intel Xeon).", "Together these used 74 vCPU-minutes."]}}